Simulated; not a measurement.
{"reaction": "RuCp(SiH3)(CO)2 → Ru(SiH3)(CO)2 + Cp", "what": "Loss of Cp from dicarbonyl(cyclopentadienyl)(silyl)ruthenium as a radical, in the gas", "ligands": {"Cp": "cyclopentadienyl", "SiH3": "silyl", "CO": "carbonyl"}, "about": "Each species is calculated as one uncharged molecule in vacuum, in its lowest form found, whatever its form in a real solid, liquid or vapour. Molecules are chosen to fill series, and some have never been made.", "series": ["Loss of Cp from RuCp(CO)2Z as a radical, in the gas"], "method": {"program": "Our DFT code, in Gaussian basis sets, with all electrons and scalar relativity (X2C).", "structures": "Shapes, conformers and spins were searched with the learned potential OrbMol-v2. The lowest few of each spin were then relaxed in PBE0-D3(BJ), which also gave the harmonic vibrations. That used x2c-TZVPPall on C and H, and the energies' basis on other atoms.", "energies": "Single points on those structures, each with a search for lower electronic states, in x2c-TZVPPall (quadruple zeta from K on) with added diffuse functions, and with no counterpoise correction. Open shells are unrestricted, and so is a singlet where that lowers it. Each species has the spin that is lowest in ωB97M-V, which is the main method. ωB97M(2) is a double hybrid. Its second-order term can fail badly for a partly filled d shell, above all in the first row.", "CCSD(T)": "On restricted Hartree–Fock orbitals, in x2c-TZVPPall, plus MP2's change on going to x2c-QZVPPall with added diffuse functions. Hf to Hg instead have cc-pwCVTZ-PP and cc-pwCVQZ-PP, with core potentials. The valence is correlated, with any shells just under it, and the rest is frozen. It isn't extrapolated to a complete basis.", "ωB97M-V in PySCF": "A repeat in a second code, PySCF, on the same structures, in def2-TZVPPD, which has core potentials beyond Kr and otherwise no relativity.", "thermal_terms": "An ideal gas at 1 bar, of rigid rotors with PBE0-D3(BJ)'s unscaled harmonic vibrations. The entropy of modes under about 100 cm⁻¹ is damped by Grimme's formula. Only one conformer counts, so entropies and free energies of floppy molecules are rough. All the methods share these terms, and the spin–orbit shift.", "charges_and_bond_orders": "Intrinsic charges and spin populations come from our DFT code's own form of intrinsic atomic orbitals, and bond orders are Wiberg–Mayer indices in similar orbitals.", "spin_orbit_coupling": "Its shift is that of self-consistent two-component PBE0, in a triple-zeta basis with spin–orbit core potentials on heavy atoms. A light degenerate radical has its first-order lowering instead, and a free F, Cl or Br atom has its hydride's shift plus that lowering (an atom's from our DFT code's built-in PBE atom)."}, "check_against_measurements": "This reaction counts as unchecked, as the check had too few cases like it. On 30 measured transition metals' bond enthalpies (nearly all to F, Cl or methyl, and none of them to Zr or Hf), ωB97M-V is off by a mean of 18 kJ/mol (4.8%), and passes the marks that were set beforehand.", "check_of_the_search": "Of 139 random reactions that were searched again, with 2.5 times the effort and other random starts, 0 of 263 species and 2 of 32 saddles came out over 4 kJ/mol lower. The largest fall in a barrier was 41 kJ/mol (13%). The reaction enthalpies moved by a mean of 0.1 kJ/mol (0.04%). That leaves out 1 whose repeat hadn't ended.", "doubts": ["Some of these results are doubtful; see the notes after them."], "products_less_reactants": {"enthalpy_at_298_K_kJ_per_mol": {"ωB97M-V": 454.5, "PBE0-D3(BJ)": 448.1, "r²SCAN-D4": 443.2, "ωB97M(2)": 507.7, "CCSD(T)": 481.9, "ωB97M-V in PySCF": 460.9}, "agreement": "The 6 values agree on its sign. They span 65 kJ/mol, or 14% of ωB97M-V's.", "its_parts_kJ_per_mol": {"ωB97M-V electronic energy": 472.0, "spin–orbit shift": -0.9, "PBE0-D3(BJ) zero-point energy": -22.4, "heating to 298 K": 5.7}, "PBE0-D3(BJ)_entropy_at_298_K_J_per_mol_K": 219, "ωB97M-V_Gibbs_energy_at_1_bar_kJ_per_mol": {"298 K": 389, "500 K": 345, "700 K": 301}, "D3(BJ)_dispersion's_part_of_PBE0's_value_kJ_per_mol": 19.6}, "the_broken_bond_in_PBE0-D3(BJ)": {"ligand": "Cp", "binds": "by 5 of its 5 possible donor atoms", "distances_Å": {"Ru–C": [2.248, 2.253, 2.253, 2.268, 2.275]}, "sum_of_those_bonds'_orders": 1.11, "ligand's_intrinsic_charge_e": -0.26, "ligand's_Bader_charge_e": -0.18, "electronic_energy_to_part_the_unrelaxed_fragments_kJ_per_mol": 520, "their_relaxation_afterwards_kJ_per_mol": {"the rest": -38, "the ligand": -15}}, "ceilings_on_the_rate": {"method": "A rough ceiling, as no path was searched: the equilibrium constant, times the rate at which the two products would rejoin if every collision of hard spheres 5 Å across did so, and at most kT/h. A barrier to rejoining, a change of spin or the need to line up makes the real rate lower, perhaps by powers of ten. It's the forward rate alone, in the high-pressure limit, so a small molecule at a reactor's pressure can be far slower, and a surface far faster. The rates aren't checked against measurements, and an error of 10 kJ/mol changes one 8-fold at 300 °C. The methods share their entropies, whose error can be tenfold too, and isn't in the spread.", "200 °C": {"log10_of_the_rate_per_s": {"PBE0-D3(BJ)": -28.3, "r²SCAN-D4": -27.7, "ωB97M(2)": -34.9, "CCSD(T)": -32.0}, "spread_across_methods_in_powers_of_ten": 7.1, "in_ωB97M-V": {"set_by": "the products' parting", "ΔH_kJ_per_mol": 455, "log10_of_the_prefactor_of_exp(−ΔH/RT)_per_s": 21.2}}, "300 °C": {"log10_of_the_rate_per_s": {"PBE0-D3(BJ)": -19.7, "r²SCAN-D4": -19.3, "ωB97M(2)": -25.1, "CCSD(T)": -22.8}, "spread_across_methods_in_powers_of_ten": 5.9, "in_ωB97M-V": {"set_by": "the products' parting", "ΔH_kJ_per_mol": 454, "log10_of_the_prefactor_of_exp(−ΔH/RT)_per_s": 21.1}}, "400 °C": {"log10_of_the_rate_per_s": {"PBE0-D3(BJ)": -13.7, "r²SCAN-D4": -13.3, "ωB97M(2)": -18.3, "CCSD(T)": -16.3}, "spread_across_methods_in_powers_of_ten": 5.0, "in_ωB97M-V": {"set_by": "the products' parting", "ΔH_kJ_per_mol": 453, "log10_of_the_prefactor_of_exp(−ΔH/RT)_per_s": 21.0}}}, "species": [{"species": "RuCp(SiH3)(CO)2", "name": "dicarbonyl(cyclopentadienyl)(silyl)ruthenium", "formula": "C7H8O2RuSi", "spin": "singlet", "spins_tried": ["singlet", "triplet", "quintet"], "starts_relaxed": {"by the learned potential": 38, "by DFT, until clearly higher": 4}, "in_PBE0-D3(BJ)": {"bonds_to_the_centre": [{"ligand": "Cp", "count": 1, "binds": "by 5 of its 5 possible donor atoms", "distances_Å": {"Ru–C": [2.248, 2.253, 2.253, 2.268, 2.275]}, "sum_of_those_bonds'_orders": 1.11, "ligand's_intrinsic_charge_e": -0.26}, {"ligand": "SiH3", "count": 1, "distances_Å": {"Ru–Si": 2.386}, "bond_order": 0.69, "relaxed_force_constant_N_per_m": 170, "ligand's_intrinsic_charge_e": -0.1}, {"ligand": "CO", "count": 2, "distances_Å": {"Ru–C": 1.859}, "bond_order": 1.06, "relaxed_force_constant_N_per_m": 354, "ligand's_intrinsic_charge_e": -0.07}], "angles_degrees": {"C–Ru–C": [90], "C–Ru–Cp": [131], "C–Ru–Si": [85], "Cp–Ru–Si": [118]}, "centre's_charge_e": {"intrinsic": 0.5, "Bader": 0.33}, "dipole_moment_D": 4.2, "highest_filled_level_eV": -6.84, "orbital_gap_eV": 5.96, "zero_point_energy_kJ_per_mol": 335.8, "entropy_at_298_K_J_per_mol_K": 450, "strongest_harmonic_infrared_bands_[cm⁻¹,km/mol]": [[908, 347], [2073, 866], [2120, 692], [2166, 231], [2191, 204]], "atoms_Å": "Ru 0.000 0.000 0.000; C 0.300 -1.827 1.283; C 1.522 -1.534 0.621; C 1.974 -0.263 1.085; C 1.033 0.229 2.014; C -0.014 -0.736 2.130; H -0.286 -2.725 1.165; H 2.028 -2.173 -0.084; H 2.877 0.237 0.774; H 1.092 1.166 2.544; H -0.878 -0.660 2.769; Si -1.532 -1.330 -1.257; H -2.159 -0.645 -2.423; H -0.857 -2.547 -1.800; H -2.657 -1.828 -0.411; C 0.561 0.628 -1.657; O 0.924 1.008 -2.673; C -1.358 1.270 0.013; O -2.197 2.047 0.043"}}, {"species": "Ru(SiH3)(CO)2", "name": "dicarbonyl(silyl)ruthenium", "formula": "C2H3O2RuSi", "spin": "doublet", "⟨S²⟩_in_ωB97M-V": 0.755, "spins_tried": ["doublet", "quartet"], "starts_relaxed": {"by the learned potential": 22, "by DFT, until clearly higher": 5}, "in_PBE0-D3(BJ)": {"bonds_to_the_centre": [{"ligand": "SiH3", "count": 1, "distances_Å": {"Ru–Si": 2.345}, "bond_order": 0.93, "relaxed_force_constant_N_per_m": 169, "ligand's_intrinsic_charge_e": -0.04}, {"ligand": "CO", "count": 2, "distances_Å": {"Ru–C": 1.927}, "bond_order": 0.89, "relaxed_force_constant_N_per_m": 230, "ligand's_intrinsic_charge_e": -0.07}], "angles_degrees": {"C–Ru–C": [167], "C–Ru–Si": [83]}, "centre's_charge_e": {"intrinsic": 0.18, "Bader": 0.04}, "centre's_intrinsic_spin_population": 1.1, "dipole_moment_D": 2.66, "highest_filled_level_eV": -6.69, "orbital_gap_eV": 3.81, "zero_point_energy_kJ_per_mol": 108.0, "entropy_at_298_K_J_per_mol_K": 383, "strongest_harmonic_infrared_bands_[cm⁻¹,km/mol]": [[906, 311], [962, 76], [2075, 1933], [2151, 83], [2180, 249]], "atoms_Å": "Ru 0.000 0.000 0.000; Si 0.273 -0.680 -2.227; H 1.355 -1.690 -2.419; H -0.957 -1.266 -2.836; H 0.641 0.503 -3.065; C -1.841 0.216 -0.527; O -2.905 0.306 -0.920; C 1.887 -0.382 0.108; O 2.995 -0.638 0.081"}}, {"species": "Cp", "name": "cyclopentadienyl radical", "formula": "C5H5", "smiles": "[CH]1C=CC=C1", "spin": "doublet", "⟨S²⟩_in_ωB97M-V": 0.767}], "notes_on_the_results": {"doubts": ["ωB97M-V's reaction energy is 27 kJ/mol below CCSD(T)'s 499 (both electronic), so the main value is unsure.", "The reaction energy by ωB97M(2) lies 53 kJ/mol outside the range of ωB97M-V, PBE0-D3(BJ) and r²SCAN-D4. Either side may be wrong, as where one determinant describes a species badly."]}, "run_times": ["search over shapes, conformers and spins, with the learned potential OrbMol-v2, 3 runs (9 to 19 atoms): 20 to 111 s each on 4 vCPUs (AMD EPYC, Intel Xeon).", "PBE0-D3(BJ) relaxations and vibrations, in our DFT code (19 atoms): 703 s on 8 vCPUs (AMD EPYC).", "single points in four functionals, with PBE0's charges and bond orders, in our DFT code (19 atoms): 196 s on 8 vCPUs (AMD EPYC).", "PBE0-D3(BJ) relaxations and vibrations, in our DFT code, 2 runs (9 to 10 atoms): 28 to 906 s each on 4 vCPUs (AMD EPYC).", "single points in four functionals, with PBE0's charges and bond orders, in our DFT code, 2 runs (9 to 10 atoms): 54 to 158 s each on 4 vCPUs (AMD EPYC).", "PBE0 single points without and with spin–orbit coupling, in our DFT code (19 atoms): 19 s on 8 vCPUs (AMD EPYC).", "CCSD(T) in a triple-zeta basis, and MP2 in a quadruple-zeta one, in our DFT code (19 atoms): 30 s on one H200.", "PBE0 single points without and with spin–orbit coupling, in our DFT code, 2 runs (9 to 10 atoms): 14 to 66 s each on 4 vCPUs (AMD EPYC).", "CCSD(T) in a triple-zeta basis, and MP2 in a quadruple-zeta one, in our DFT code (9 atoms): 604 s on 16 vCPUs (AMD EPYC).", "CCSD(T) in a triple-zeta basis, and MP2 in a quadruple-zeta one, in our DFT code (10 atoms): 66 s on 8 vCPUs (AMD EPYC).", "PBE0-D3(BJ) single points of the two unrelaxed fragments, in our DFT code (9 atoms): 11 s on 8 vCPUs (AMD EPYC)."]}